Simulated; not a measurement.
{"formula": "Rb2AgPS4", "space_group": "P-1", "property": "lattice thermal conductivity", "of": {"temperature_K": 600}, "method": {"name": "the phonons' Boltzmann equation with three-phonon, four-phonon and isotope scattering, and wave-like tunnelling between branches, on forces from r²SCAN+rVV10", "program": "The DFT code, phono3py 4.13 and FourPhonon 1.3, with our own scripts for the force constants", "known_error": "In our tests near 300 K, some in PBEsol, crystals that were too anharmonic for this method or had imaginary modes came out at 0.3 to 4 times the measured value."}, "notes": ["The crystal is taken as perfectly ordered, and any mixing of its elements on one kind of site, as in a solid solution, would usually lower the conductivity, and greatly if their masses differ widely.", "An element's sites are numbered in the order in which the structure lists them.", "Wavevectors q are in the reciprocal axes of the conventional cell.", "The remaining notes are on the crystal's structure and ground state.", "r²SCAN+rVV10 puts Cu's and Ag's filled d levels too high, so such a compound's gap is typically 0.6 to 1.1 eV too narrow, and can close."], "caution": "Some of these results are doubtful; see the notes after them.", "values": {"conductivity_W_per_m_K": null}, "structure": {"cell": {"a": 6.608, "b": 6.846, "c": 10.895, "alpha": 95.13, "beta": 107.68, "gamma": 111.35}, "sites": [["Rb", "2i", 0.0587, 0.0204, 0.3102], ["Rb", "2i", 0.3487, 0.7309, 0.1023], ["Ag", "2i", 0.2845, 0.5911, 0.4147], ["P", "2i", 0.3668, 0.6441, 0.7338], ["S", "2i", 0.0732, 0.5599, 0.7841], ["S", "2i", 0.3419, 0.3689, 0.6233], ["S", "2i", 0.3439, 0.2305, 0.0989], ["S", "2i", 0.374, 0.8687, 0.62]], "relaxed_in": "r²SCAN+rVV10", "starting_structure": "a calculated one from the Materials Project"}, "ground_state": {"method": "r²SCAN+rVV10", "program": "dft", "energy_above_hull_meV_per_atom": 0, "magnetic_order": "none"}, "notes_on_the_results": {"notes": ["The conductivity isn't settled, since at 600 K the calculated widths of its phonons are on average 17.1% of their frequencies, counting none as over 100%, and we trust this perturbation theory only up to 8%. Without four-phonon scattering, whose calculated rates are unsure once they are so high, the mean width would be 10.6%. The fitted force constants give no imaginary phonon.", "The solution itself came to 0.36 W/(m K), as a mean over directions. That and the figures below may be far off, and count as no values. In our tests, crystals that were too anharmonic mostly came out at 0.4 to 0.9 times their measured conductivities, but CuI at 4 times. The force constants were fitted to the forces in 142 randomly displaced supercells, with Born charges found by perturbation theory with r²SCAN.", "By direction, the solution came to 0.39 W/(m K) along a, 0.35 along b and 0.35 along c, and its principal values are 0.32, 0.35 and 0.40. The lowest lies 33° from the normal to a and b.", "The heat capacity is 1.51 MJ/(m³ K). In displacements as large as classical thermal motion's, the cubic forces are 30% of the harmonic ones. The strongest bonds set that figure, which says little of a loosely held atom. Over all the modes, most of which carry little heat, the phonons' widths are on average 17.1% of their frequencies, and would be 10.6% without four-phonon scattering. Four-phonon collisions make 31% of the scattering of those that carry the heat.", "Half of the heat is carried by phonons below 23 cm⁻¹, and nine tenths below 116, in a spectrum that reaches 578 and whose widest gap runs from 299 to 407. Half is carried by free paths of over 6.8 nm, in modes that hold 0.35% of the heat capacity. Half is carried by phonons that are faster than 1.6 km/s, and half by those that live longer than 3.8 ps. These medians follow whichever modes still carry the heat, so more scattering can raise them.", "By frequency, in steps of 100 cm⁻¹ from zero, the shares of the heat are 89, 2, 0, 0, 0 and 8%. By branch, counted from the lowest at each wavevector, the first 6 carry 26, 27, 19, 3, 1 and 1%, and the other 42 together 23%.", "These are the 8 modes with the largest shares of the heat on this mesh of 405 wavevectors, each with its number of equivalent wavevectors, its frequency, speed and lifetime, and their joint share: branch 2 at q = (0, 1/9, 0), ×2, 10 cm⁻¹, 1.9 km/s, 20 ps, 3.9%; branch 1 at q = (0, 1/9, 0), ×2, 9 cm⁻¹, 1.9 km/s, 16 ps, 3.1%; branch 1 at q = (1/9, 0, −1/9), ×2, 9 cm⁻¹, 1.6 km/s, 24 ps, 3.1%; branch 3 at q = (1/9, 0, −1/9), ×2, 23 cm⁻¹, 3.5 km/s, 4.2 ps, 2.8%; branch 3 at q = (0, 1/9, 0), ×2, 20 cm⁻¹, 3.2 km/s, 4.7 ps, 2.6%; branch 1 at q = (0, 0, 1/5), ×2, 8 cm⁻¹, 1.4 km/s, 21 ps, 2.6%; branch 3 at q = (1/9, −1/9, 4/45), ×2, 23 cm⁻¹, 3.1 km/s, 4.6 ps, 2.5%; branch 3 at q = (−1/9, 1/9, 1/9), ×2, 25 cm⁻¹, 3.1 km/s, 5.0 ps, 2.5%. The modes nearest Γ also stand for the longer waves that the mesh misses, so their shares, and those of the lowest frequencies, depend on the mesh. The four-phonon rates are sampled at random, so the lifetime and share of a mode that is scattered mostly that way can be far off.", "It would be 24% higher without four-phonon scattering, the same with one isotope of each element, and the same by relaxation times, which treat every collision as resisting the flow. Tunnelling between modes gives 56% of it, or 0.20 W/(m K), which is left out of the shares of the heat above. Our own correction for the longest sound waves, which phono3py's mesh samples poorly, gives 8% of the conductivity. In grains of 100 nm, whose walls scatter every phonon, it is 0.34 W/(m K), or 94% as much. That includes 0.20 W/(m K) of tunnelling, which was calculated again with the walls' scattering added to the modes' widths. Of the heat in those grains, tunnelling aside, half is carried below 23 cm⁻¹ and nine tenths below 145, and the lowest three branches carry 69%. With tunnelling, the conductivity within such a grain is 0.37 W/(m K) along a, 0.34 along b and 0.33 along c. Tunnelling isn't calculated again for the mean values without four-phonon scattering and with one isotope of each element, but is held at 0.20 W/(m K).", "By the fitted force constants, the lowest optical mode at Γ is 30 cm⁻¹, with 39% of its kinetic energy on Rb (25% on Rb1 and 14% on Rb2), 31% on Ag and 24% on S; and the lowest mode of the waves that double the cell, at q = (0, 0, 1/2), is 16 cm⁻¹, moving the atoms mostly along b, with 36% of its kinetic energy on Rb (20% on Rb1 and 15% on Rb2), 29% on Ag and 28% on S. Under 40 cm⁻¹ the fit can be off by tens of cm⁻¹, and can hide a weak instability. A mode can be low because its atoms are heavy, so these shares needn't show which atom is held most loosely.", "At 600 K its phonons are strongly damped. Heat then also shifts their frequencies, which is left out, and can change the value by a third or more.", "A separate calculation of its harmonic spectrum, by frozen waves, found no imaginary mode at its own wavevectors."]}, "run_times": {"this_property": ["Drawing of randomly displaced supercells: 2 s on 4 vCPUs (AMD EPYC).", "r²SCAN+rVV10 single point, 146 runs: from 9 s (48 atoms, 6 k-points) to 42 s (80 atoms, 12 k-points) on 16 vCPUs (AMD EPYC), summing to 42 min.", "r²SCAN DFPT permittivity and Born charges with their ground state (16 atoms, 40 k-points, further k-points of its own for the field's response): 38 s on 16 vCPUs (AMD EPYC).", "phono3py and FourPhonon, phonon Boltzmann transport with three-phonon scattering and randomly sampled four-phonon processes, after a fit of force constants to given forces (16 atoms, 405 three-phonon q-points): 9.7 min on 16 vCPUs (AMD EPYC).", "Together these used 14 vCPU-hours."]}}